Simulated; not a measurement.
{"property": "adsorption energy beyond DFT", "adsorbate": "NH2", "adsorbate_name": "amino radical", "adsorbate_formula": "H2N", "surface": "bare W(110)", "series": ["Adsorption of NHx on bare W(110), changing the number of H", "Adsorption of the radicals CH3, NH2, OH and F on bare W(110), changing the element", "Adsorption of NH2 on the close-packed faces of bare metals, changing the metal", "Adsorption of NH2 on the metals, nitrides and oxides that meet in selective deposition, changing the surface"], "definition": "The energy of the slab with one adsorbate, less those of the relaxed clean slab and the free adsorbate, so that a negative one means binding. It has no zero-point, thermal or spin–orbit term.", "slab": "The slab was cut from the bulk crystal, with 4 atomic layers. The lowest 2 are held at the bulk's places. Its cell has 64 W, and one adsorbate on one side, which is 0.88 per nm².", "structures": "A value beyond DFT is from single points on r²SCAN+rVV10's lattice and structures, and not at its own minimum. The structure with the adsorbate is the lowest found in which it stays whole, from poses that learned potentials proposed. Its N is bonded to 2 W of the surface.", "methods": {"RPA": "Exact exchange and the RPA's correlation on PBEsol's orbitals, with PAW, cutoffs of 570 eV for the orbitals and 200 eV for the response, and the DFT code's own corrections for that cutoff and for the mesh. It takes the whole slab, without spin, in a cell 22 Å high, with a shifted 2×2 mesh, and the free adsorbate in a box, spin-polarised, with 1 unpaired electron. The slab has Fermi–Dirac smearing of 0.1 eV.", "the functionals": "Plane-wave PAW DFT, with a dipole correction and Gaussian smearing of 0.2 eV, extrapolated to none. r²SCAN+rVV10 relaxed the slabs at a cutoff of 570 eV with a Γ-centred 3×3 mesh. rev-vdW-DF2, vdW-DF2 and RPBE each relaxed the lowest structure and its references again, with no search of its own (so a looser form may be lower in it) and with the slab scaled to its own lattice, at 510 eV (570 for vdW-DF2). The free adsorbate is in a box, at Γ with 0.01 eV of smearing. The DFT code's cutoffs are the middle of a smooth edge, and its single points have its search for lower electronic states. The slab's runs have no spin, and that with the adsorbate was tested for a magnetic state."}, "known_errors": {"beyond DFT": "This sort of face and adsorbate is unchecked against measurements. Against 14 measured energies of H, O, I, CH₃, CO and NO on late transition metals, RPA erred by 0.12 eV (6%) on average, which met our marks; r²SCAN+rVV10 erred by 0.54 eV (27%) in the same cases. In tests of convergence alone, a finer mesh or a higher response cutoff moved the RPA by 0.01 eV (1%) on average.", "the functionals": "Against 21 measured energies of atoms, CH₃, CO and NO on late transition metals, most at a higher coverage than ours, r²SCAN+rVV10 failed our check. It missed them by 0.55 eV on average (23% of their mean), always binding too strongly, and changes between like cases by 0.14 eV (38%). The other methods' errors in the energies were 20% in rev-vdW-DF2, 8% in vdW-DF2 and 8% in RPBE. For CO and NO alone r²SCAN+rVV10's error was 51%, and it put CO on another site on 4 of 5 metals where it is measured on top. Against the RPA on its own structures, on Cu, Ru, Mo and TiN, r²SCAN+rVV10 bound molecules more strongly by 0.42 eV on average (44%, in 38 cases), and atoms and radicals by 0.45 eV (12%, in 17). rev-vdW-DF2 did so by 21% and 13%. In 70 random cases, two searches that were at least as thorough as this one differed by over 0.05 eV in five (by up to 1.2 eV, or about 50%), and in a sixth only one of them found a minimum with the molecule whole. So a lower structure is missed in a few per cent or more. In 25 cases, 1.3 to 2 times the area moved the energy by 0.02 eV on average (1%), and 0.19 at most. On ten metallic faces two more held layers moved CO's and O's energies by 0.06 eV on average (2%), and by 0.13 at most."}, "notes": ["In r²SCAN+rVV10 the search also met a lower product of a reaction, so the whole adsorbate is at best metastable."], "adsorption_energy_eV": {"RPA": -3.68, "r²SCAN+rVV10": -3.91, "rev-vdW-DF2": -3.95, "vdW-DF2": -3.4, "RPBE": -3.35}, "agreement": "All the methods agree on the sign.", "structure": {"about": "In Å, from the slab's nearest atom, with z along the outward normal.", "cell_ang": [[10.951, 0.0, 0.0], [-3.65, 10.325, 0.0], [0.0, 0.0, 24.0]], "adsorbate": ["N -1.37 0.01 1.68", "H -1.29 -0.80 2.28", "H -1.44 0.83 2.28"], "nearest_atoms_of_the_slab": ["W 0.00 0.00 0.00", "W -2.74 0.03 0.00", "W -1.84 -2.62 -0.12", "W -0.90 2.65 -0.12", "W 0.89 -2.57 -0.09", "W -3.63 2.61 -0.09", "W -0.92 -1.27 -2.24", "W -1.82 1.30 -2.24", "W -4.57 -2.56 -0.09", "W 1.83 2.59 -0.09"]}, "run_times": ["the RPA on PBEsol's orbitals, in the DFT code, 2 runs (64 to 67 atoms): 197 to 203 s each on one H200.", "the RPA on PBEsol's orbitals, for the free adsorbate, in the DFT code (3 atoms): 16 s on one H100."]}